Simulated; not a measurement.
{"formula": "Ni5SiTe2", "space_group": "I4/mmm", "property": "one free layer's structure and bands, and the energy to peel it off the crystal", "method": {"name": "r²SCAN+rVV10", "program": "dft", "known_error": "In our tests its exfoliation energies lay within the wide scatter of measurements for three crystals and 35% under the one measurement for a fourth, and of gapless layers only graphene has been compared, whose work function it put 0.3 eV too low."}, "notes": ["The layer's values leave out spin–orbit coupling.", "The shortest contact between the crystal's layers is Te–Te.", "The layer was relaxed with about 14 Å of vacuum between its images, keeping its symmetry, and wasn't tested for distortions or unstable vibrations. Its cell is converged to about 0.3% by its stress, with any steps made between relaxations in fixed cells.", "The space group and the ground state are the bulk crystal's, as are the sizes of the errors in the later notes, though their warnings about the method hold for the layer too."], "values": {"exfoliation_energy_meV_per_Å2": 29.6, "exfoliation_energy_meV_per_atom": 48, "layer_band_gap_eV": 0.0, "layer_states_at_fermi_level_per_eV_per_atom": 0.52, "layer_work_function_eV": 4.21, "layer_magnetic_order": "none", "layer_thickness_between_outermost_nuclei_Å": 6.7, "layer_strain_when_freed_percent": -0.3, "layer_spacing_in_the_crystal_Å": 9.6, "shortest_contact_between_layers_Å": 3.88}, "structure": {"free_layer": {"layer_group_in_its_standard_setting": "p4/mmm", "cell": {"a": 3.589, "b": 3.589, "gamma": 90.0}, "columns": ["element", "x", "y", "height_Å"], "atoms": [["Ni", 0.0, 0.5, -1.616], ["Ni", 0.5, 0.0, -1.616], ["Ni", 0.0, 0.0, 0.0], ["Ni", 0.0, 0.5, 1.616], ["Ni", 0.5, 0.0, 1.616], ["Si", 0.5, 0.5, 0.0], ["Te", 0.0, 0.0, -3.351], ["Te", 0.0, 0.0, 3.351]], "relaxed_in": "r²SCAN+rVV10"}, "bulk_crystal": {"cell": {"a": 3.6, "c": 19.204}, "sites": [["Ni", "2a", 0, 0, 0], ["Ni", "8g", 0, 0.5, 0.084], ["Si", "2b", 0, 0, 0.5], ["Te", "4e", 0, 0, 0.1739]], "relaxed_in": "r²SCAN+rVV10", "starting_structure": "a guess, made by putting other elements into another crystal's structure, and relaxing or resizing it with learned potentials"}}, "ground_state": {"method": "r²SCAN+rVV10", "program": "dft", "energy_above_hull_meV_per_atom": 0, "magnetic_order": "none"}, "run_times": {"this_property": ["r²SCAN+rVV10 single point, 4 runs (8 atoms): from 24 s (1,792 k-points) to 31 s (256 k-points, spin-polarised, cell with vacuum) on 16 vCPUs (AMD EPYC), summing to 1.9 min.", "r²SCAN+rVV10 single point, 2 runs (8 atoms, 256 k-points, cell with vacuum): 17 s each on 4 vCPUs (AMD EPYC).", "r²SCAN+rVV10 relaxation in a fixed cell, 3 runs (8 atoms, 256 k-points, cell with vacuum): from 10 s (3 steps) to 13 s (4 steps) on 16 vCPUs (AMD EPYC), summing to 33 s.", "r²SCAN+rVV10 single point with band energies (8 atoms, 256 k-points, bands at 100 k-points, cell with vacuum): 12 s on 16 vCPUs (AMD EPYC).", "Together these used 44 vCPU-minutes."]}}